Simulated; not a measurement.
{"formula": "MgF2", "space_group": "P4_2/mnm", "property": "Raman spectrum", "method": {"name": "harmonic modes at Γ, from force constants, Born charges and Raman tensors by perturbation theory in r²SCAN, with Placzek's formula for a powder's areas at 532 nm and 300 K, off resonance", "program": "The DFT code, with our own scripts for the modes, their symmetries and their areas", "known_error": "In our tests on 40 insulators, half of 110 measured Raman lines were met within 1.4%, and nine in ten within 7%; the line of largest area was the one that is measured strongest in 8 of 10 crystals (whose spectra we took from memory), and no efficiency was set against a measured one."}, "notes": ["Strongest means of largest area. Widths aren't calculated, and a narrow line may stand taller.", "The remaining notes are on the crystal's structure and ground state.", "The gap of a halide in r²SCAN is typically 25 to 35% too narrow, by our tests."], "structure": {"cell": {"a": 4.622, "c": 3.047}, "sites": [["Mg", "2a", 0, 0, 0], ["F", "4f", 0.3029, 0.3029, 0]], "relaxed_in": "r²SCAN", "starting_structure": "a measured one from the Crystallography Open Database"}, "values": {"lines_allowed_by_symmetry": 4, "strongest_line_cm-1": 413, "strongest_line_percent_of_area": 69, "strongest_line_efficiency_1e-9_per_cm_per_sr": 0.41, "total_efficiency_1e-9_per_cm_per_sr": 0.6, "lines": [{"frequency_cm-1": 85, "symmetry": "B1g", "area_percent_of_strongest": 7, "kinetic_energy_and_motion": "F 100%"}, {"frequency_cm-1": 298, "symmetry": "Eg", "area_percent_of_strongest": 38, "kinetic_energy_and_motion": "F 100%"}, {"frequency_cm-1": 413, "symmetry": "A1g", "area_percent_of_strongest": 100, "kinetic_energy_and_motion": "F 100%; stretches Mg–F"}, {"frequency_cm-1": 517, "symmetry": "B2g", "area_percent_of_strongest": "<1", "kinetic_energy_and_motion": "F 100%; stretches Mg–F"}], "optical_modes_by_where_symmetry_allows_them": {"Raman": "A1g + B1g + B2g + Eg", "infrared": "A2u + 3Eu", "neither Raman nor infrared": "A2g + 2B1u"}, "mean_electronic_permittivity": 1.95}, "measured": ["The measured highest Raman-active phonon that isn't an LO mode is 515 cm⁻¹, at room temperature, by Raman scattering, on a single crystal (Porto et al., Physical Review, 1967).", "A measured frequency includes anharmonicity, which a harmonic one leaves out, and a mode that the measurement doesn't see can lie higher.", "Measured: electronic permittivity 1.9 (rutile)."], "ground_state": {"method": "r²SCAN", "program": "dft", "energy_above_hull_meV_per_atom": 0, "magnetic_order": "none"}, "notes_on_the_results": {"notes": ["A separate calculation of its harmonic spectrum, by frozen waves, found no imaginary mode at its own wavevectors."]}, "run_times": {"this_property": ["r²SCAN DFPT Γ-point phonons, permittivity and Born charges with their ground state (6 atoms, 128 k-points): 32 s on 4 vCPUs (Intel Xeon).", "r²SCAN DFPT Raman tensors and χ⁽²⁾ with their ground state (6 atoms, 80 k-points, 96-point k-mesh for the field's response in a reduced basis): 77 s on 16 vCPUs (AMD EPYC).", "Together these used 23 vCPU-minutes."]}}